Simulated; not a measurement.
{"formula": "V6WCr2", "space_group": "P-1", "property": "relaxed structure and formation energy", "method": {"name": "r²SCAN", "program": "dft", "known_error": "On magnetic metals in our tests, it missed measured formation enthalpies by 0.08 eV per atom and volumes by 2% on average. Its competing phases and elements may have used any of our builds. Put on one zero, their energies agreed within 0.13 meV per atom in nine of ten, but about one magnetic run in fifty ended in another state."}, "notes": ["A learned potential took the relaxation's first steps, and DFT finished it. No distortion of lower symmetry was looked for, except any that an order of spins or orbitals brings, so the crystal may be unstable against one.", "The values with spin–orbit coupling rest on a further run, with no atom moved and the spins started along c. All the others leave it out.", "The hull is built from a list of measured and predicted phases of these elements, in the same method. Most of those were relaxed by a learned potential and then loosely by DFT, which in a few left the potential's cell as it was.", "In our tests the cohesive energies of 22 transition metals missed by 0.4 eV per atom on average, and a compound carries its elements' errors in proportion.", "The states at the Fermi level are averaged over about 0.1 eV.", "A label such as V1 counts that element's sites, in the structure's order.", "The formation energy is relative to bcc V, bcc W and antiferromagnetic bcc Cr.", "Our list of phases has no other structure of this formula, so none was compared.", "r²SCAN puts the magnetic metals Cr, Fe and Co too low in energy beside many of their compounds, so one that has been made can seem unstable, most of all where that element is among its competing phases. In our tests, the formation energies of CoSb, Co₂P, Zr₂Co, HfCo₂, FeGe, FeSi and Cr₃Si lay about 0.1 to 0.2 eV per atom above measured ones, but those of Pt's alloys with Cr or Fe (CrPt₃, FePt, FePt₃ and Fe₃Pt) lay about as far below."], "caution": "Some of these results are doubtful; see the notes after them.", "values": {"formation_energy_eV_per_atom": 0.015, "energy_above_hull_meV_per_atom": 41, "cohesive_energy_eV_per_atom": 4.76, "band_gap_eV": 0.0, "states_at_fermi_level_per_eV_per_atom": 1.02, "unenhanced_sommerfeld_coefficient_mJ_per_K2_per_mol_of_atoms": 2.4, "density_g_per_cm3": 8.21, "volume_Å3_per_atom": 13.33, "magnetic_order": "antiferromagnetic", "kind_of_order_is_decided_in_this_method": true, "net_moment_μB_per_formula_unit": 0.0, "formation_energy_with_spin_orbit_eV_per_atom": 0.018, "band_gap_with_spin_orbit_eV": 0.0, "states_at_fermi_level_with_spin_orbit_per_eV_per_atom": 1.01, "dimensions_of_bonding": 3, "is_polar": false, "nearest_neighbours_Å": {"V–V": 2.49, "V–Cr": 2.52, "W–W": 2.59}, "neighbours": {"V1": "10 V at 2.54 to 3.04 Å, 2 Cr at 2.54 and 2.98 Å and 2 W at 2.63 and 3.02 Å", "V2": "8 V at 2.49 to 3.02 Å, 4 Cr (2 at 2.57 to 2.58 and 2 at 2.98 to 2.99 Å) and 2 W at 2.60 and 3.04 Å", "V3": "4 Cr (1 at 2.52, 1 at 2.55 and 2 at 2.95 Å), 8 V at 2.54 to 3.04 Å and 2 W at 2.66 and 3.04 Å", "W": "2 W at 2.59 Å and 12 V (6 at 2.60 to 2.66 and 6 at 3.02 to 3.04 Å)", "Cr": "10 V (5 at 2.52 to 2.58 and 5 at 2.95 to 2.99 Å) and 4 Cr (1 at 2.57, 2 at 2.59 and 1 at 2.96 Å)"}, "lowest_mixture_of_other_formulas": [{"formula": "V9W", "space_group": "P2_1/m", "share_of_atoms": 0.635, "formation_energy_eV_per_atom": -0.027, "structure_is_by_analogy": true}, {"formula": "Cr", "share_of_atoms": 0.222}, {"formula": "V2W", "space_group": "P-3m1", "share_of_atoms": 0.143, "formation_energy_eV_per_atom": -0.06, "structure_is_from": "Alexandria"}], "energy_above_that_mixture_meV_per_atom": 41}, "structure": {"cell": {"a": 2.594, "b": 6.535, "c": 7.258, "alpha": 79.74, "beta": 89.47, "gamma": 82.36}, "sites": [["V", "2i", 0.217, 0.3387, 0.1139], ["V", "2i", 0.3251, 0.0018, 0.6599], ["V", "2i", 0.4471, 0.6602, 0.229], ["W", "1a", 0, 0, 0], ["Cr", "2i", 0.1122, 0.6651, 0.5548]], "relaxed_in": "r²SCAN", "before_relaxation": {"source": "a calculated one from the Alexandria database", "space_group": "P-1", "cell": {"a": 2.672, "b": 6.42, "c": 7.22, "alpha": 78.56, "beta": 89.86, "gamma": 81.63}, "sites": [["V", "2i", 0.213, 0.3371, 0.1189], ["V", "2i", 0.3212, 0.0051, 0.6584], ["V", "2i", 0.4494, 0.6544, 0.2352], ["W", "1a", 0, 0, 0], ["Cr", "2i", 0.1092, 0.6659, 0.554]]}}, "notes_on_the_results": {"notes": ["Only some starts reach its moments, and DFT often gives such a metal moments that the real one lacks, so this one's may not be real."]}, "run_times": {"relaxation_and_ground_state": ["The learned potential PET-OMat, first guess at the structure, which DFT may not use (9 atoms): 8 s on 4 vCPUs (AMD EPYC).", "r²SCAN single point, 5 runs (9 atoms): from 20 s (300 k-points, light settings) to 27 s (81 k-points, spin-polarised) on 4 vCPUs (AMD EPYC), summing to 1.9 min.", "r²SCAN single point, 77 runs: from 9 s (9 atoms, 336 k-points, light settings) to 63 s (18 atoms, 168 k-points, spin-polarised, light settings) on 16 vCPUs (AMD EPYC), summing to 35 min.", "r²SCAN relaxation, 8 runs: from 22 s (9 atoms, 330 k-points, 8 steps) to 2.9 min (18 atoms, 420 k-points, spin-polarised, 6 steps) on 16 vCPUs (AMD EPYC), summing to 8.7 min.", "r²SCAN single point (9 atoms, 264 k-points, spin-polarised, light settings): 93 s on 16 vCPUs (AMD EPYC).", "r²SCAN single point with band energies, 2 runs (18 atoms, 420 k-points, bands at 277 k-points, spin-polarised): 1.8 to 2.8 min each on 16 vCPUs (AMD EPYC).", "r²SCAN single point with density of states (18 atoms, 96 k-points, 768-point k-mesh for the density of states, spin-polarised): 58 s on 16 vCPUs (AMD EPYC).", "r²SCAN+SOC single point with density of states (18 atoms, 96 k-points, 768-point k-mesh for the density of states): 4.4 min on 16 vCPUs (AMD EPYC).", "Together these used 15 vCPU-hours."]}}